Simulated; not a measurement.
{"formula": "SrNi2V2O8", "space_group": "R-3", "property": "band gap and magnetic moments under pressure", "method": {"name": "r²SCAN+U (U = 2.4 eV on Ni and 1 eV on V), from cells of slightly less and more volume with the shape and atoms relaxed, at 0 K", "program": "dft", "known_error": "In our tests of r²SCAN on nine mostly stiff crystals without moments, the gap's dE/d ln V was on average 1.0 eV from the measured one and its dE/dP 7 meV per GPa, though a soft crystal's error per GPa can be many times that, and those tests say nothing of a magnet's slopes."}, "notes": ["The remaining notes are on the crystal's structure and ground state.", "In our tests on oxides of divalent Mn or Ni, the gap in r²SCAN with a U was mostly too narrow, by up to 1.8 eV.", "r²SCAN+U can choose the wrong magnetic order, or give one to a crystal that really has none."], "caution": "Some of these results are doubtful; see the notes after them.", "structure": {"cell": {"a": 4.999, "c": 21.489}, "sites": [["Sr", "3a", 0, 0, 0], ["Ni", "6c", 0, 0, 0.1706], ["V", "6c", 0, 0, 0.4208], ["O", "6c", 0, 0, 0.3438], ["O", "18f", 0.0092, 0.3264, 0.1112]], "relaxed_in": "r²SCAN+U (U = 2.4 eV on Ni and 1 eV on V)", "starting_structure": "a calculated one from the Open Quantum Materials Database"}, "values": {"gap_slope_with_pressure_meV_per_GPa": -6.3, "gap_slope_with_log_volume_eV": 0.49, "least_direct_gap_slope_with_log_volume_eV": 0.48, "log_moment_slope_with_log_volume": 0.05, "hydrostatic_bulk_modulus_GPa": 76.9}, "ground_state": {"method": "r²SCAN+U", "program": "dft", "energy_above_hull_meV_per_atom": 27, "band_gap_eV": 3.14, "magnetic_order": "antiferromagnetic"}, "notes_on_the_results": {"notes": ["With 2% less and more volume (steps of 0.02 in ln V), and the shape and atoms relaxed, in the same magnetic order, the pressure changes by +1.67 and −1.41 GPa, which is a bulk modulus of 76.9 GPa. Each 1% of volume changes a by 0.14% and c by 0.73%.", "The r²SCAN+U gap changes by −11 meV when squeezed and by +9 meV when stretched, so dE/d ln V is 0.49 eV and dE/dP is −6.3 meV per GPa.", "The gap stays direct, so the least direct gap has nearly the same slope.", "The integral of the spin density's size, which is 0.29 μB per atom, changes by −0.11% when squeezed and by +0.10% when stretched, so d ln m/d ln V is 0.05.", "A slope of under 1 eV in the volume is within the method's error, so even its sign is unsure.", "The remaining notes are on the crystal's structure and ground state.", "The crystal lies 27 meV per atom above another structure of this formula, a measured one (COD 2002120) in space group I4_1cd."]}, "run_times": {"this_property": ["r²SCAN+U relaxation in a fixed cell, 5 runs (13 atoms, 256 k-points, spin-polarised): from 9 s (2 steps) to 27 s (5 steps) on 16 vCPUs, summing to 96 s.", "r²SCAN+U single point with band energies, 3 runs (13 atoms, 256 k-points, bands at 55 k-points, spin-polarised): 8 to 18 s each on 16 vCPUs, summing to 35 s.", "Together these used 35 vCPU-minutes."]}}